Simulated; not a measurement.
{"formula": "Ba2Pt4Zn3Ge", "space_group": "P-4m2", "property": "relaxed structure and formation energy", "method": {"name": "r²SCAN", "program": "our DFT code", "known_error": "On alloys and other crystals with few anions or none in our tests, it missed measured formation enthalpies by 0.05 eV per atom and volumes by 1.5% on average. Its competing phases and elements may have used any of our builds. Put on one zero, their energies agreed within 0.13 meV per atom in nine of ten, but about one magnetic run in fifty ended in another state."}, "notes": ["A learned potential took the relaxation's first steps, and DFT finished it. No distortion of lower symmetry was looked for, except any that an order of spins or orbitals brings, so the crystal may be unstable against one.", "The values with spin–orbit coupling rest on a further run, with no atom moved. All the others leave it out. In our tests on six compounds, our DFT code and VASP differed by 0.01 eV per atom on average in the coupling's effect on the formation energy.", "The hull is built from a list of measured and predicted phases of these elements, in the same method. Most of those were relaxed by a learned potential and then loosely by DFT, which in a few left the potential's cell as it was.", "In our tests the cohesive energies of 22 transition metals missed by 0.4 eV per atom on average, and a compound carries its elements' errors in proportion.", "The states at the Fermi level are averaged over about 0.1 eV.", "A label such as Pt1 counts that element's sites, in the structure's order.", "The formation energy is relative to bcc Ba, fcc Pt, hcp Zn and diamond Ge.", "Our list of phases has no other structure of this formula, so none was compared."], "caution": "Some of these results are doubtful; see the notes after them.", "structure": {"cell": {"a": 4.495, "c": 10.269}, "sites": [["Ba", "2g", 0, 0.5, 0.2429], ["Pt", "1a", 0, 0, 0], ["Pt", "1b", 0.5, 0.5, 0], ["Pt", "2g", 0, 0.5, 0.6164], ["Zn", "1c", 0.5, 0.5, 0.5], ["Zn", "2g", 0, 0.5, 0.874], ["Ge", "1d", 0, 0, 0.5]], "relaxed_in": "r²SCAN", "before_relaxation": {"source": "a calculated one from the Alexandria database", "space_group": "P-4m2", "cell": {"a": 4.568, "c": 10.286}, "sites": [["Ba", "2g", 0, 0.5, 0.242], ["Pt", "1a", 0, 0, 0], ["Pt", "1b", 0.5, 0.5, 0], ["Pt", "2g", 0, 0.5, 0.6158], ["Zn", "1c", 0.5, 0.5, 0.5], ["Zn", "2g", 0, 0.5, 0.8748], ["Ge", "1d", 0, 0, 0.5]]}}, "values": {"formation_energy_eV_per_atom": -0.717, "energy_above_hull_meV_per_atom": 94, "cohesive_energy_eV_per_atom": 4.23, "band_gap_eV": 0.0, "states_at_fermi_level_per_eV_per_atom": 0.55, "unenhanced_sommerfeld_coefficient_mJ_per_K2_per_mol_of_atoms": 1.29, "density_g_per_cm3": 10.59, "volume_Å3_per_atom": 20.75, "magnetic_order": "none", "formation_energy_with_spin_orbit_eV_per_atom": -0.686, "band_gap_with_spin_orbit_eV": 0.0, "states_at_fermi_level_with_spin_orbit_per_eV_per_atom": 0.54, "dimensions_of_bonding": 3, "is_polar": false, "nearest_neighbours_Å": {"Pt–Ge": 2.55, "Pt–Zn": 2.55, "Ba–Pt": 3.36}, "neighbours": {"Ba": "8 Pt (4 at 3.36 and 4 at 3.49 Å), 6 Zn (4 at 3.40 and 2 at 3.47 Å) and 2 Ge at 3.47 Å", "Pt1 and Pt2": "4 Zn at 2.59 Å, 4 Pt at 3.18 Å and 4 Ba at 3.36 Å", "Pt3": "3 Zn (2 at 2.55 and 1 at 2.65 Å), 2 Ge at 2.55 Å and 4 Ba at 3.49 Å", "Zn1": "4 Pt at 2.55 Å, 4 Ge at 3.18 Å and 4 Ba at 3.47 Å", "Zn2": "5 Pt (4 at 2.59 and 1 at 2.65 Å) and 4 Ba at 3.40 Å", "Ge": "4 Pt at 2.55 Å, 4 Zn at 3.18 Å and 4 Ba at 3.47 Å"}, "lowest_mixture_of_other_formulas": [{"formula": "BaPt3Zn2", "space_group": "P6/mmm", "share_of_atoms": 0.45, "formation_energy_eV_per_atom": -0.799, "structure_is_from": "Alexandria"}, {"formula": "BaPtGe", "space_group": "P2_13", "share_of_atoms": 0.3, "formation_energy_eV_per_atom": -1.021, "structure_is_from": "the Materials Project"}, {"formula": "BaPt4Zn9", "space_group": "I4/mcm", "share_of_atoms": 0.175, "formation_energy_eV_per_atom": -0.542, "structure_is_by_analogy": true}, {"formula": "BaPt2Zn3", "space_group": "Cmcm", "share_of_atoms": 0.075, "formation_energy_eV_per_atom": -0.664, "structure_is_from": "Alexandria"}], "energy_above_that_mixture_meV_per_atom": 94}, "notes_on_the_results": {"notes": ["In a separate calculation of its elastic constants at 0 K, a strain lowered the structure's energy, so it came out mechanically unstable. These values are for it undistorted.", "No lower state came from starting with parallel or opposed spins."]}, "run_times": {"relaxation_and_ground_state": ["The learned potential PET-MAD, first guess at the structure, which DFT may not use (10 atoms): 13 s on 4 vCPUs (Intel Xeon).", "Our DFT code, r²SCAN single point, 9 runs (10 atoms): from 20 s (196 k-points, light settings) to 52 s (192 k-points, spin-polarised, light settings) on 4 vCPUs (Intel Xeon), summing to 4.9 min.", "Our DFT code, r²SCAN single point, 3 runs (20 atoms, spin-polarised, light settings): from 22 s (98 k-points) to 45 s (128 k-points) on 16 vCPUs (AMD EPYC), summing to 93 s.", "Our DFT code, r²SCAN relaxation (10 atoms, 196 k-points, 5 steps): 12 s on 16 vCPUs (AMD EPYC).", "Our DFT code, r²SCAN single point with band energies (10 atoms, 216 k-points, bands at 121 k-points): 32 s on 16 vCPUs (Intel Xeon).", "Our DFT code, r²SCAN single point with density of states (10 atoms, 147 k-points, 1,176-point k-mesh for the density of states): 16 s on 16 vCPUs (AMD EPYC).", "Our DFT code, r²SCAN+SOC single point with density of states (10 atoms, 147 k-points, 1,176-point k-mesh for the density of states): 39 s on 16 vCPUs (AMD EPYC).", "Together these used 72 vCPU-minutes."]}}